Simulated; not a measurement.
{"formula": "AgI", "space_group": "P6_3mc", "property": "lattice thermal conductivity", "of": {"temperature_K": 300}, "method": {"name": "the phonons' Boltzmann equation with three-phonon, four-phonon and isotope scattering, and wave-like tunnelling between branches, on forces from r²SCAN+rVV10", "program": "The DFT code, phono3py 4.13 and FourPhonon 1.3, with our own scripts for the force constants", "known_error": "In our tests near 300 K, some in PBEsol, crystals that were too anharmonic for this method or had imaginary modes came out at 0.3 to 4 times the measured value."}, "notes": ["An element's sites are numbered in the order in which the structure lists them.", "Wavevectors q are in the reciprocal axes of the conventional cell.", "The values leave out spin–orbit coupling.", "The remaining notes are on the crystal's structure and ground state.", "r²SCAN+rVV10 puts Cu's and Ag's filled d levels too high, so such a compound's gap is typically 1 to 2 eV too narrow, and can close.", "With spin–orbit coupling a gap in r²SCAN+rVV10 is usually too narrow, so it needn't be nearer the real one than the gap without."], "caution": "Some of these results are doubtful; see the notes after them.", "values": {"conductivity_W_per_m_K": null}, "structure": {"cell": {"a": 4.443, "c": 14.875}, "sites": [["Ag", "2a", 0, 0, 0], ["Ag", "2b", "1/3", "2/3", 0.1027], ["I", "2a", 0, 0, 0.1923], ["I", "2b", "1/3", "2/3", 0.9102]], "relaxed_in": "r²SCAN+rVV10", "starting_structure": "a calculated one from the Materials Project"}, "ground_state": {"method": "r²SCAN+rVV10", "program": "dft", "energy_above_hull_meV_per_atom": 0, "magnetic_order": "none"}, "notes_on_the_results": {"notes": ["The conductivity isn't settled, since in displacements as large as thermal motion's at 300 K the cubic forces are 33.2% of the harmonic ones, and we trust force constants of the lattice at rest only up to 30%. The fitted force constants give no imaginary phonon.", "Its phonons' widths are on average 26.4% of their frequencies, counting none as over 100%, where we trust this perturbation theory only up to 8%. Without four-phonon scattering, whose calculated rates are unsure once they are so high, the mean width would be 14.5%. Much of the heat would pass by tunnelling between modes, which this method overestimates in a crystal of weakly bound layers, chains or molecules. The solution itself came to 0.32 W/(m K), as a mean over directions. That and the figures below may be far off, and count as no values. In our tests, crystals that were too anharmonic mostly came out at 0.4 to 0.9 times their measured conductivities, but CuI at 4 times. The force constants were fitted to the forces in 108 randomly displaced supercells, with Born charges found by perturbation theory with r²SCAN.", "By direction, the solution came to 0.35 W/(m K) in the plane of a and b, and 0.27 along c. The lowest isn't settled, since much of it is tunnelling between modes, which this method overestimates across weakly bound layers or chains.", "The heat capacity is 1.29 MJ/(m³ K). In displacements as large as classical thermal motion's, the cubic forces are 33% of the harmonic ones. The strongest bonds set that figure, which says little of a loosely held atom. Over all the modes, most of which carry little heat, the phonons' widths are on average 26.4% of their frequencies, and would be 14.5% without four-phonon scattering. Four-phonon collisions make 32% of the scattering of those that carry the heat.", "Half of the heat is carried by phonons below 14 cm⁻¹, and nine tenths below 32, in a spectrum that reaches 135. Half is carried by free paths of over 12 nm, in modes that hold 0.47% of the heat capacity. Half is carried by phonons that are faster than 0.94 km/s, and half by those that live longer than 13 ps. These medians follow whichever modes still carry the heat, so more scattering can raise them.", "By frequency, in steps of 5 cm⁻¹ from zero, the shares of the heat are 10, 21, 26, 13, 11, 7, 4, 2, 1 and 1%, with 5% above 50. By branch, counted from the lowest at each wavevector, the first 6 carry 32, 17, 26, 8, 7 and 3%, and the other 18 together 6%.", "These are the 8 modes with the largest shares of the heat on this mesh of 1,445 wavevectors, each with its number of equivalent wavevectors, its frequency, speed and lifetime, and their joint share: branch 1 at q = (1/17, 0, 0), ×6, 5 cm⁻¹, 0.88 km/s, 210 ps, 8.9%; branch 3 at q = (1/17, 0, 0), ×6, 12 cm⁻¹, 2.2 km/s, 26 ps, 7.4%; branch 3 at q = (1/17, 0, 1/5), ×12, 14 cm⁻¹, 2.0 km/s, 20 ps, 7.4%; branch 2 at q = (1/17, 0, 1/5), ×12, 8 cm⁻¹, 1.2 km/s, 34 ps, 4.7%; branch 3 at q = (0, 0, 1/5), ×2, 9 cm⁻¹, 2.0 km/s, 62 ps, 4.4%; branch 1 at q = (1/17, 0, 1/5), ×12, 7 cm⁻¹, 0.94 km/s, 36 ps, 3.0%; branch 1 at q = (1/17, 1/17, 0), ×6, 9 cm⁻¹, 0.98 km/s, 54 ps, 2.2%; branch 1 at q = (1/17, 1/17, 1/5), ×12, 10 cm⁻¹, 0.97 km/s, 23 ps, 1.7%. The modes nearest Γ also stand for the longer waves that the mesh misses, so their shares, and those of the lowest frequencies, depend on the mesh. The four-phonon rates are sampled at random, so the lifetime and share of a mode that is scattered mostly that way can be far off.", "It would be 51% higher without four-phonon scattering, the same with one isotope of each element, and 1% lower by relaxation times, which treat every collision as resisting the flow. Tunnelling between modes gives 30% of it, or 0.10 W/(m K), which is left out of the shares of the heat above. Our own correction for the longest sound waves, which phono3py's mesh samples poorly, gives 11% of the conductivity. In grains of 100 nm, whose walls scatter every phonon, it is 0.27 W/(m K), or 84% as much. That includes 0.10 W/(m K) of tunnelling, which was calculated again with the walls' scattering added to the modes' widths. Of the heat in those grains, tunnelling aside, half is carried below 16 cm⁻¹ and nine tenths below 35, and the lowest three branches carry 69%. Tunnelling isn't calculated again for the mean values without four-phonon scattering and with one isotope of each element, but is held at 0.10 W/(m K).", "By the fitted force constants, the lowest optical mode at Γ is 16 cm⁻¹, moving the atoms mostly perpendicular to c, with 51% of its kinetic energy on Ag (26% on Ag2 and 25% on Ag1) and 49% on I (25% on I1 and 24% on I2); and the lowest mode of the waves that double the cell, at A, is 11 cm⁻¹, moving the atoms mostly perpendicular to c, with 52% of its kinetic energy on I (26% on I1 and 26% on I2) and 48% on Ag (24% on Ag2 and 24% on Ag1). Under 40 cm⁻¹ the fit can be off by tens of cm⁻¹, and can hide a weak instability. A mode can be low because its atoms are heavy, so these shares needn't show which atom is held most loosely.", "At 300 K its phonons are strongly damped. Heat then also shifts their frequencies, which is left out, and can change the value by a third or more.", "A separate calculation of its harmonic spectrum, by frozen waves, found no imaginary mode at its own wavevectors."]}, "run_times": {"this_property": ["Drawing of randomly displaced supercells: 1 s on 4 vCPUs (AMD EPYC).", "r²SCAN+rVV10 single point, 112 runs: from 7 s (32 atoms, 2×2×2 k-mesh) to 57 s (40 atoms, 24 k-points) on 16 vCPUs, summing to 34 min.", "r²SCAN DFPT permittivity and Born charges with their ground state (8 atoms, 72 k-points, further k-points of its own for the field's response): 73 s on 4 vCPUs (Intel Xeon 6975P-C).", "phono3py and FourPhonon, phonon Boltzmann transport with three-phonon scattering and randomly sampled four-phonon processes, after a fit of force constants to given forces (8 atoms, 1,445 three-phonon q-points): 2.7 min on 16 vCPUs (AMD EPYC).", "Together these used 9.8 vCPU-hours."]}}